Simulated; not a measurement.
{"formula": "ZnSiAsP", "space_group": "Cc", "property": "surface energy and band edges", "of": {"face": "(0 0 1)", "terminations": ["AsP, with ZnSi at 1.33 Å beneath it as cut", "ZnSi, with AsP at 1.33 Å beneath it as cut"]}, "method": {"name": "r²SCAN on a slab", "program": "dft"}, "notes": ["The cut breaks 3.3 Si–As (2.35 Å), 3.3 Si–P (2.27 Å), 3.3 Zn–As (2.45 Å) and 3.3 Zn–P (2.36 Å) bonds per nm², for the two new faces together.", "The slab's two sides differ, so its energy and stress are their means, and any pair of numbers is in the order of the terminations.", "The slab is bare and stoichiometric. A learned potential (PET-OMat) chose its cut.", "The remaining notes are on the crystal's structure and ground state.", "The gap in r²SCAN is typically 20 to 30% too narrow, by our tests."], "caution": "Some of these results are doubtful; see the notes after them.", "structure": {"cell": {"a": 7.771, "b": 7.766, "c": 6.576, "beta": 125.75}, "sites": [["Zn", "4a", 0, 0.1338, 0], ["Si", "4a", 0.0137, 0.3803, 0.4998], ["As", "4a", 0.1403, 0.1307, 0.7499], ["P", "4a", 0.1256, 0.3842, 0.2502]], "relaxed_in": "r²SCAN", "starting_structure": "a calculated one from the Open Quantum Materials Database", "slab": {"atoms": 32, "thickness_A": 21.3, "surface_cell": {"a": 5.49, "b": 5.49, "gamma": 90.0}}}, "values": {"mean_surface_energy_J_per_m2": null, "ionisation_energy_eV": null, "electron_affinity_eV": null}, "ground_state": {"method": "r²SCAN", "program": "dft", "energy_above_hull_meV_per_atom": 4, "magnetic_order": "none"}, "notes_on_the_results": {"notes": ["As cut, the slab has an electric field inside, from a polar cut or from charge that passes between its sides, and it wasn't relaxed. Another termination of this face needn't have one. Such a field tilts a slab's levels, and makes its energy depend on its thickness. So its figures are unreliable, and none is given as a value."], "on_the_method": {"known_error": "None applies, since it gives no value."}}, "run_times": {"this_property": ["The learned potential PET-OMat, first guess at the structure, which DFT may not use (8 atoms): 9 s on 4 vCPUs (AMD EPYC).", "The learned potential PET-OMat, screening and relaxations of candidate slabs, 3 runs (at most 128 atoms): from 41 s (1 face) to 2.8 min (14 faces) on 16 vCPUs (Intel Xeon), summing to 4.4 min.", "r²SCAN relaxation in a fixed cell, 8 runs (cell with vacuum): from 17 s (24 atoms, 9 k-points, 5 steps) to 59 s (64 atoms, 15 k-points, 6 steps) on 16 vCPUs, summing to 4.1 min.", "r²SCAN single point, 9 runs: from 9 s (8 atoms, 80 k-points) to 52 s (24 atoms, 16 k-points, cell with vacuum) on 4 vCPUs, summing to 3.6 min.", "r²SCAN single point, 15 runs: from 11 s (24 atoms, 16 k-points, cell with vacuum) to 2.2 min (32 atoms, 100 k-points, cell with vacuum) on 16 vCPUs, summing to 11 min.", "r²SCAN single point with band energies, 4 runs (cell with vacuum): from 54 s (40 atoms, 16 k-points, bands at 20 k-points) to 89 s (64 atoms, 18 k-points, bands at 22 k-points) on 16 vCPUs, summing to 4.8 min.", "r²SCAN single point with band energies, 2 runs (8 atoms, bands at 1 k-point): 7 s (48 k-points) and 10 s (100 k-points) on 4 vCPUs (AMD EPYC).", "HSE06 single point with band energies (8 atoms, 100 k-points, bands at 3 k-points): 32 s on 16 vCPUs (AMD EPYC).", "HSE06 single point, 4 runs (cell with vacuum): from 14 s (24 atoms, 4 k-points) to 2.6 min (48 atoms, 6 k-points) on 16 vCPUs, summing to 4.0 min.", "Together these used 7.9 vCPU-hours.", "These runs were for 5 cuts of its faces together."]}}